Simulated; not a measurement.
{"formula": "C18H20N2O6S2", "space_group": "C2", "property": "relaxed structure and formation energy", "method": {"name": "r²SCAN+rVV10", "program": "dft", "known_error": "On molecular and organic crystals with hydrogen in our tests, none with a Hubbard U, it put 14 formation energies 0.1 eV per atom below their measured enthalpies, and made volumes 5% too small, on average. Its competing phases and elements may have used any of our builds. Put on one zero, their energies agreed within 0.13 meV per atom in nine of ten, but about one magnetic run in fifty ended in another state."}, "notes": ["The hull is built from a list of measured and predicted phases of these elements, in the same method. Most of those were relaxed by a learned potential and then loosely by DFT, which in a few left the potential's cell as it was.", "The formation energy leaves out zero-point energy, which matters with so much hydrogen.", "The cohesive energy is relative to free atoms, and not to free molecules.", "An organic compound can lie far above the hull and still keep, since its bonds change only over high barriers.", "The groups are judged by their atoms' distances, and leave out bonds to metals.", "A label such as C1 counts that element's sites, in the structure's order.", "The formation energy is relative to graphite, H₂ molecules, O₂ molecules, N₂ molecules and orthorhombic S₈.", "Our list of phases has no other structure of this formula, so none was compared.", "In a crystal of molecules, the gap in r²SCAN+rVV10 was typically 35 to 45% narrower than by G₀W₀ in our tests."], "structure": {"cell": {"a": 16.733, "b": 7.613, "c": 7.427, "beta": 107.44}, "sites": [["C", "4c", 0.037, 0.0212, 0.3494], ["C", "4c", 0.0502, 0.9505, 0.6738], ["C", "4c", 0.1175, 0.9848, 0.8596], ["C", "4c", 0.1578, 0.522, 0.1835], ["C", "4c", 0.175, 0.0547, 0.6085], ["C", "4c", 0.1789, 0.5, 0.3701], ["C", "4c", 0.1967, 0.9634, 0.8006], ["C", "4c", 0.22, 0.5318, 0.0739], ["C", "4c", 0.2327, 0.9844, 0.5018], ["H", "4c", 0.0922, 0.5325, 0.1016], ["H", "4c", 0.11, 0.1193, 0.9042], ["H", "4c", 0.1128, 0.896, 0.9712], ["H", "4c", 0.1307, 0.4963, 0.4409], ["H", "4c", 0.1673, 0.0911, 0.2661], ["H", "4c", 0.1828, 0.1974, 0.6256], ["H", "4c", 0.2053, 0.8237, 0.7756], ["H", "4c", 0.2159, 0.4812, 0.8147], ["H", "4c", 0.2166, 0.8455, 0.468], ["H", "4c", 0.2279, 0.6696, 0.0382], ["O", "4c", 0.0607, 0.0713, 0.2167], ["O", "4c", 0.1899, 0.4317, 0.9052], ["O", "4c", 0.2277, 0.0786, 0.3322], ["N", "4c", 0.085, 1.0153, 0.5315], ["S", "4c", 0.0289, 0.7043, 0.6445]], "relaxed_in": "r²SCAN+rVV10", "before_relaxation": {"source": "a measured one from the Crystallography Open Database", "space_group": "C2", "cell": {"a": 16.782, "b": 8.177, "c": 7.509, "beta": 107.5}, "sites": [["C", "4c", 0.0374, 0, 0.3532], ["C", "4c", 0.0495, 0.9298, 0.6744], ["C", "4c", 0.115, 0.9661, 0.8577], ["C", "4c", 0.1601, 0.5216, 0.1768], ["C", "4c", 0.1738, 0.039, 0.6132], ["C", "4c", 0.179, 0.5067, 0.3577], ["C", "4c", 0.1962, 0.9531, 0.8023], ["C", "4c", 0.2236, 0.5248, 0.0706], ["C", "4c", 0.2342, 0.9823, 0.51], ["H", "4c", 0.1039, 0.5308, 0.1088], ["H", "4c", 0.108, 0.0748, 0.9026], ["H", "4c", 0.1138, 0.8863, 0.9524], ["H", "4c", 0.1352, 0.5115, 0.4096], ["H", "4c", 0.1794, 0.0952, 0.2913], ["H", "4c", 0.1785, 0.1577, 0.6317], ["H", "4c", 0.2061, 0.8373, 0.7827], ["H", "4c", 0.2083, 0.4731, 0.8196], ["H", "4c", 0.225, 0.8661, 0.4784], ["H", "4c", 0.2333, 0.638, 0.0394], ["O", "4c", 0.0612, 0.0503, 0.2253], ["O", "4c", 0.1928, 0.4311, 0.9027], ["O", "4c", 0.2286, 0.0744, 0.3453], ["N", "4c", 0.0851, 0.9933, 0.5323], ["S", "4c", 0.0298, 0.7056, 0.643]]}}, "values": {"formation_energy_eV_per_atom": -0.256, "energy_above_hull_meV_per_atom": 233, "cohesive_energy_eV_per_atom": 4.8, "band_gap_eV": 3.12, "gap_is_direct": false, "least_direct_gap_eV": 3.15, "density_g_per_cm3": 1.56, "volume_Å3_per_atom": 9.4, "magnetic_order": "none", "covalent_groups_of_non_metals_per_formula_unit": {"C18H20N2O6S2": 1}, "dimensions_of_bonding": 0, "is_polar": true, "nearest_neighbours_Å": {"H–O": 0.98, "C–H": 1.09, "C–O": 1.23, "C–N": 1.35, "C–S": 1.91}, "neighbours": {"C1": "1 O at 1.23 Å, 1 N at 1.35 Å (O–C–N 125°) and 1 C at 1.52 Å", "C2": "1 N at 1.44 Å, 2 C at 1.52 Å and 1 S at 1.91 Å", "C3": "2 H at 1.09 Å (108° apart) and 2 C at 1.52 Å (C–C–C 101°)", "C4 and C6": "1 H at 1.09 Å and 2 C (1 at 1.33 and 1 at 1.50 to 1.51 Å) (C–C–C 124 to 125°)", "C5": "1 H at 1.10 Å, 1 N at 1.47 Å and 2 C at 1.52 and 1.53 Å", "C7": "1 H at 1.10 Å and 3 C (2 at 1.52 and 1 at 1.53 Å)", "C8 and C9": "1 H at 1.10 Å, 1 O at 1.42 to 1.43 Å and 2 C at 1.50 to 1.52 Å", "H1, H2, H3, H4, H6, H7, H9 and H10": "1 C at 1.09 to 1.10 Å", "H5": "1 O at 0.99 Å, facing 1 O at 1.72 Å (O–H···O 160°)", "H8": "1 O at 0.98 Å, facing 1 O at 1.80 Å (O–H···O 174°)", "O1": "1 C at 1.23 Å", "O2 and O3": "1 H at 0.98 to 0.99 Å and 1 C at 1.42 to 1.43 Å", "N": "3 C (1 at 1.35, 1 at 1.44 and 1 at 1.47 Å)", "S": "1 C at 1.91 Å and 1 S at 2.07 Å (C–S–S 98°)"}, "lowest_mixture_of_other_formulas": [{"formula": "H2O", "space_group": "R-3", "share_of_atoms": 0.375, "formation_energy_eV_per_atom": -1.067, "structure_is_from": "the Materials Project"}, {"formula": "C", "share_of_atoms": 0.375}, {"formula": "(NH4)2S", "space_group": "Fm-3m", "share_of_atoms": 0.172, "formation_energy_eV_per_atom": -0.377, "structure_is_from": "OQMD"}, {"formula": "(NH4)2S5", "space_group": "P2_1/c", "share_of_atoms": 0.078, "formation_energy_eV_per_atom": -0.3, "structure_is_from": "the Materials Project"}], "energy_above_that_mixture_meV_per_atom": 233}, "measured": ["Measured at an unlisted temperature: a = 16.782 Å, b = 8.177 Å, c = 7.509 Å and β = 107.50° (Meng et al., Journal of natural products, 2014; COD 1517383). The relaxed volume is 8.2% smaller. In the measured cell, the relaxed fractional coordinates put every atom but H within 0.17 Å of its measured place, and every H within 0.34 Å. A measured place of H is often rough, above all where it was found with X-rays, which hardly see H and put it too near the atom that it is bonded to.", "Measured: volume 10.24 Å³/atom (293 K, diffraction)."], "notes_on_the_results": {"notes": ["DFT reaches this structure both by itself and after a learned potential has taken the relaxation's first steps. No distortion of lower symmetry was looked for, except any that an order of spins or orbitals brings, so the crystal may be unstable against one.", "Its volume ends 8% smaller and its cell's b ends 7% shorter than in the measured structure from which it began. The calculation leaves out thermal and zero-point expansion.", "The strongest bonds, judged by their lengths, form separate C₁₈H₂₀O₆N₂S₂ groups, and the shortest contact between those is H–O at 1.80 Å. Between atoms other than H it is O–O at 2.78 Å.", "No moments survive from a start with parallel spins.", "The band gap is indirect, from the zone-boundary point k = (0, 0, 0.5) to the zone-boundary point k = (1, 0, −0.5). The least direct gap lies at the zone-boundary point k = (1, 0, −0.5). Here k is in the reciprocal axes of the conventional cell."]}, "run_times": {"relaxation_and_ground_state": ["The learned potential PET-MAD, first guess at the structure, which DFT may not use (48 atoms): 44 s on 4 vCPUs (AMD EPYC).", "r²SCAN+rVV10 single point, 2 runs (48 atoms, 24 k-points, spin-polarised): 14 to 15 s each on 16 vCPUs (AMD EPYC).", "r²SCAN+rVV10 relaxation, 6 runs (48 atoms): from 9 s (16 k-points, 2 steps) to 39 s (24 k-points, 14 steps) on 16 vCPUs (AMD EPYC), summing to 2.3 min.", "r²SCAN+rVV10 single point with band energies, 3 runs (48 atoms, 24 k-points): from 12 s (bands at 11 k-points) to 27 s (bands at 65 k-points) on 16 vCPUs (AMD EPYC), summing to 63 s.", "Together these used 64 vCPU-minutes."]}}